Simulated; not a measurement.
{"formula": "Ba2PdSb2", "space_group": "C2/m", "property": "optical response and colour of a metal", "method": {"name": "r²SCAN+rVV10", "program": "dft", "known_error": "In our tests on 21 metals, its reflectance near 633 nm missed the measured one by 4 percentage points in the median, but by 19 to 28 in copper, TiN and AuAl₂, and in an earlier test by 38 in VN."}, "notes": ["The spectrum is that of independent particles, without local fields or spin–orbit coupling. The free electrons' damping isn't calculated, but taken as 0.1 eV. The transitions between bands are smeared by 0.1 eV, and their lifetimes, which would smooth peaks and dips, are left out.", "A reflectance is a flat surface's at normal incidence, and the colour is that of its mirror reflection in daylight. They and ε are means over polarisations. The film is free-standing and has that mean ε, and the sunlight is AM1.5G. The sphere is far smaller than the wavelength, and a value for a range is a mean over photon energy.", "The lowest plasmon is taken as the first energy at which ε₁ rises through zero with an ε₂ under 2, or under 5 if that zero is sharp. The strongest peak of energy loss can lie far higher. Over 8 eV ε₁ often grazes zero, so the plasmon can be many eV wide, and another zero could have counted. Its energy hasn't been tested against measurement."], "structure": {"cell": {"a": 12.696, "b": 4.523, "c": 12.416, "beta": 110.1}, "sites": [["Ba", "4i", 0.0806, 0, 0.3983], ["Ba", "4i", 0.3062, 0, 0.8627], ["Pd", "4i", 0.4247, 0, 0.187], ["Sb", "4i", 0.0439, 0, 0.9066], ["Sb", "4i", 0.3427, 0, 0.3557]], "relaxed_in": "r²SCAN+rVV10", "starting_structure": "a calculated one from the Alexandria database"}, "values": {"unscreened_plasma_energy_of_free_electrons_eV": 2.0, "least_unscreened_plasma_energy_over_polarisations_eV": 0.96, "polarisation_of_plasmon_and_onset": "in the direction in which the crystal conducts best", "lowest_plasmon_eV": 11.11, "interband_onset_eV": null, "reflectance_percent": {"450 nm": 36, "550 nm": 38, "633 nm": 37, "650 nm": 37}, "permittivity_at_633_nm": {"ε1": 5.5, "ε2": 11}, "interband_ε2": {"0.5 eV": 14, "0.75 eV": 12, "1 eV": 10, "1.25 eV": 4.7, "1.5 eV": 11, "2 eV": 11, "3 eV": 7.9, "5 eV": 6.5}, "colour_CIELAB": {"L*": 68, "a*": 0, "b*": 1, "C*": 1}, "sunlight_absorbed_by_an_opaque_piece_percent": 61, "daylight_through_a_10_nm_film_percent": 39, "width_of_hyperbolic_range_eV": 0.16, "absorption_of_a_small_sphere_in_water_um2_per_um3": {"400 to 700 nm": 17, "700 to 1350 nm": 7.0}, "mean_interband_ε2_from_800_to_2500_nm": 9.7}, "ground_state": {"method": "r²SCAN+rVV10", "program": "dft", "energy_above_hull_meV_per_atom": 41, "magnetic_order": "none"}, "notes_on_the_results": {"notes": ["The free electrons' plasma energy is 2.00 eV (3.1 along b, 1.3 along a and 1.0 perpendicular to the ab plane). The plasmon is given for light polarised in the direction in which the crystal conducts best. That polarisation's ε₁ first rises through zero at 1.20 eV, but with an ε₂ of 4.1 that is too damped to count as a plasmon. With such a loss a zero counts only if its width is under a fifth of its energy, and this one's width is 0.25 eV, which depends on the assumed damping. The lowest zero that is sharp, or has little loss, is the plasmon at 11.11 eV.", "Up to 8 eV, the mean ε₂ of the transitions between bands has a local peak of 13 at 1.7 eV. For light polarised in the direction in which the crystal conducts best, the ε₂ of the transitions between bands is already over 1 at 0.3 eV, the lowest energy that is looked at, so no onset is given. A clear window, in which it stays under 1 just above the plasmon, is looked for only where the plasmon lies under 5 eV.", "At 633 nm, by axis, ε is 3.1 + 17i at 17° from c, 4.8 + 7.2i along b and 8.8 + 7.9i at 37° from a. Depending on the polarisation, the reflectance runs from 30 to 48%, a contrast of 18 points.", "Between 0.5 and 5 eV, a small sphere of it in water absorbs with its most prominent peak at 1.12 eV, where its cross-section for each volume is 11 μm² per μm³ and ε is −2.6 + 4.9i for the polarisation that absorbs most. By 5 eV that cross-section has risen further, to 62. The sphere's plasmon needs ε₁ near −3.5 and a small ε₂.", "From 0.74 eV to 0.90 eV the crystal is hyperbolic: ε₁ is negative for one polarisation and positive for another, and in both larger in size than ε₂. The loss matters least at 0.88 eV, where ε is −11 + 9.3i along b and 9.4 + 3.7i at 52° from a. Its lower end is set by the negative ε₁, and just beyond it ε is −17 + 17i along b. Its upper end is set by the positive ε₁, and just beyond it ε is 9.4 + 11i at 37° from c."]}, "run_times": {"this_property": ["r²SCAN+rVV10 single point with independent-particle optics (10 atoms, 180 k-points, 189 bands, k·p interpolation between the k-points): 41 s on 16 vCPUs (AMD EPYC)."]}}